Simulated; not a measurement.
{"formula": "KPaWO6", "space_group": "Imma", "property": "refractive index and optical absorption", "method": {"name": "r²SCAN by independent particles, moved to HSE06's gap, without excitons, local fields, phonons or spin–orbit coupling", "program": "dft", "known_error": "In our tests on 54 crystals with direct gaps over 1.2 eV, it missed the refractive index measured below the gap by 3% on average, while Abbe numbers were about a quarter too high, and absorption near the edge was often only half the measured."}, "notes": ["If p, d or f levels of Pa and W form a band edge, spin–orbit coupling mixes them, which can brighten a weak or forbidden transition, though not one that parity forbids, and can shrink the spread between polarisations. r²SCAN misplaces the f levels of Pa, so the transitions from or to them are unreliable.", "The onsets share the error of HSE06's gap. In our three tests on gaps that end in an empty f level, HSE06 without spin–orbit coupling lay 0 to 1.1 eV above the measured optical gap.", "Coordinates of k are in the reciprocal axes of the conventional cell.", "The remaining notes are on the crystal's structure and ground state.", "Few compounds of Pa have been made, so a missing competing phase is likelier than usual.", "Where empty 5f levels set the gap, that in r²SCAN can be far narrower than a hybrid functional's, and we haven't tested it against measurement.", "With spin–orbit coupling a gap in r²SCAN is usually too narrow, so it needn't be nearer the real one than the gap without."], "caution": "Some of these results are doubtful; see the notes after them.", "structure": {"cell": {"a": 7.414, "b": 7.819, "c": 10.942}, "sites": [["K", "4e", 0, 0.25, 0.653], ["Pa", "4a", 0, 0, 0], ["W", "4c", 0.25, 0.25, 0.25], ["O", "4e", 0, 0.25, 0.2929], ["O", "4e", 0, 0.25, 0.9179], ["O", "16j", 0.2059, 0.076, 0.1315]], "relaxed_in": "r²SCAN", "starting_structure": "a calculated one from the Alexandria database"}, "values": {"refractive_index_at_long_wavelengths": 2.01, "electronic_permittivity": 4.03, "refractive_index_at_589_nm": 2.08, "refractive_index_at_589_nm_by_polarisation": {"along a": 2.08, "along b": 2.08, "along c": 2.09}, "birefringence_at_long_wavelengths": 0.01, "birefringence_at_589_nm": 0.008, "abbe_number": 18, "onset_of_direct_absorption_at_1_per_μm_eV": 4.09, "onset_above_band_gap_eV": 0.64, "onset_of_direct_absorption_at_10_per_μm_eV": 4.27, "direct_absorption_at_589_nm_per_μm": 0, "efficiency_of_an_ideal_solar_cell_0.5_μm_thick_by_direct_absorption_percent": 0.3}, "ground_state": {"method": "r²SCAN", "program": "dft", "energy_above_hull_meV_per_atom": 92, "magnetic_order": "none"}, "notes_on_the_results": {"notes": ["Every transition is moved up by 0.98 eV, which makes the least direct gap 3.45 eV, as in HSE06. That is also its band gap.", "The transition across r²SCAN's least direct gap, at the zone-boundary point k = (0, 0, 1), is forbidden or nearly so: its Kane energy 2|p|²/m is under 0.01 eV. The first transition at that point whose mean Kane energy is 1 eV or more lies 0.69 eV higher.", "Direct absorption that is under 1 per μm, but can still matter in a thick piece, begins at the least direct gap of 3.45 eV.", "Some polarisation reaches 1 per μm at 3.96 eV, and at 4.14 eV all of them do, a spread of 0.18 eV. By axis, it is first reached at 4.07 eV along a, 4.14 eV along b and 3.96 eV along c.", "Up to 10 eV, the mean ε₂, smoothed by 0.1 eV, has a peak of 8.0 at 5.2 eV.", "Spin–orbit coupling, which is left out, narrows the least direct gap by 0.19 eV, and may move the onsets by as much."]}, "run_times": {"this_property": ["HSE06 single point with band energies (18 atoms, 3×3×3 k-mesh, bands at 7 k-points): 2.3 min on 16 vCPUs (Intel Xeon).", "r²SCAN single point with independent-particle optics (18 atoms, 72 k-points, 36-point k-mesh for the optics, 170 bands, k·p interpolation between the k-points): 4.0 min on 4 vCPUs (Intel Xeon).", "r²SCAN single point with independent-particle optics (18 atoms, 72 k-points, 1 k-point for the optics, 62 empty bands): 42 s on 4 vCPUs (Intel Xeon).", "Together these used 56 vCPU-minutes."]}}